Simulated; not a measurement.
{"formula": "Lu3Ga5O12", "space_group": "Ia-3d", "property": "point defect", "of": {"defect": "Lu vacancy"}, "method": {"name": "HSE06 supercell at one k-point, with the atoms held where r²SCAN left them after a search in PBEsol, and corrected for its size", "program": "VASP 6.6.1, with our DFT code for the band gap and the permittivities, and pydefect 0.10.1 for the correction", "known_error": "This sort of defect wasn't checked systematically, but donors' levels deeper than 0.1 eV were 0.3 eV from measured ones on average, and anion vacancies' 0.5 eV; it binds localised holes less deeply than our study in r²SCAN, by up to 2 eV in the widest gaps."}, "notes": ["At a charge of −1 or above, the vacancy's holes can bond the anions around it in many ways. So further starting structures brought those anions together, or moved one towards the empty site. The most promising new structures, if any, were also relaxed in r²SCAN, and count where it finds them clearly lower. A still lower one isn't ruled out.", "Only the nearest neighbours are listed, so longer bonds may be left out.", "The remaining notes are on the crystal's structure and ground state.", "The gap in r²SCAN is typically 20 to 30% too narrow, by our tests."], "caution": "Some of these results are doubtful; see the notes after them.", "values": {"host_band_gap_eV": 5.2, "stable_charges": null, "transition_levels": [{"charges": "+3/-2", "above_valence_band_eV": null, "below_conduction_band_eV": null}, {"charges": "-2/-3", "above_valence_band_eV": 1.73, "below_conduction_band_eV": 3.48}]}, "structure": {"cell": {"a": 12.172}, "sites": [["Lu", "24c", 0.125, 0, 0.25], ["Ga", "16a", 0, 0, 0], ["Ga", "24d", 0.375, 0, 0.25], ["O", "96h", 0.0266, 0.0569, 0.6505]], "relaxed_in": "r²SCAN", "starting_structure": "a calculated one from the Materials Project"}, "ground_state": {"method": "r²SCAN", "program": "our DFT code", "energy_above_hull_meV_per_atom": 0, "magnetic_order": "none"}, "notes_on_the_results": {"notes": ["Charges from +3 to −3 were calculated, in a supercell of 80 atoms whose images lie 10.5 Å apart. There, at one mean-value k-point, away from Γ, VASP relaxed 54 defect structures with PBEsol, and then, with r²SCAN, the best at each charge that the defect held. A relaxation stops, often at its first step in the second functional, once it is predicted to gain under 4 meV more in the first or 8 meV in the second, and that gain is counted. One that runs out of steps may have up to 50 meV left. The size correction (after Kumagai and Oba) uses a static permittivity of 13.2.", "VASP then ran HSE06 on four of the defect's structures and on the perfect cell, with the atoms held. Those are the states that were stable in r²SCAN or might become so, and the hybrid hasn't tested any other charge. The valence-band top is the perfect cell's highest level, moved by r²SCAN's step from its k-point to the true top, and the gap of 5.2 eV is HSE06's by our DFT code.", "As the Fermi level rises through the gap, the defect's charge seems to go from +3 to −2, then −3. (+3/−2) isn't settled: at a charge of 0, a further hole may well be held like the one before it, but this method can't show by how much. The charge of +3 may not be stable at all, since the state at a charge of −1 may lie lower. (−2/−3) lies 1.73 eV above the valence-band top and 3.48 eV below the conduction-band bottom.", "Counting from the valence-band top, the study from r²SCAN's energies, in the same gap, has (+3/−2) unsettled at 0.61 eV; (−2/−3) at 2.20 eV. That study's energy at a charge of −2 isn't plain r²SCAN's, whose self-interaction tends to spread a carrier. The trapped hole's energy is taken from its orbital, as calculated in the same structure without that carrier. Not all of that study's levels are settled.", "At a charge of −3, its 8 nearest O (at first 2.31 to 2.39 Å away) move about 0.2 Å outwards. At a charge of −2, with one unpaired electron and 76% of the atoms' spin on one O, its 8 nearest O (at first 2.31 to 2.39 Å away) move about 0.2 Å outwards. At a charge of +3, one O atom nearby moves 2.6 Å, into the empty site, and then has 2 O at 1.48 to 1.51 Å, and 5 atoms have between them formed 3 O–O bonds of 1.48 to 1.51 Å.", "At a charge of +3, HSE06 leaves a force of 1.1 eV/Å, net of any in the perfect cell, on an atom, so that state might gain up to some tenths of an eV by relaxing. With self-interaction taken out, the study in r²SCAN traps a hole 2.20 eV from the valence-band top, at a charge of −2. Methods can differ by half an eV or more on such a carrier, even on one structure.", "These further numbers aren't settled. By HSE06's own states, at +3, −2 and −3, (+3/−2) lies 0.80 eV above the valence-band top.", "HSE06 often makes so wide a gap too narrow, by a few tenths of an eV or, in the widest, by over 2 eV, so levels may lie further from one edge or both than is given, and one just inside the true gap may be missed."]}, "run_times": {"this_property": ["Our DFT code, r²SCAN single point (80 atoms, 3×3×3 k-mesh): 17 s on 16 vCPUs (AMD EPYC).", "Our DFT code, HSE06 single point (80 atoms, 2×2×2 k-mesh): 3.9 min on 32 vCPUs (AMD EPYC).", "Our DFT code, r²SCAN single point with band energies (80 atoms, 3×3×3 k-mesh, bands at 4 k-points): 20 s on 16 vCPUs (AMD EPYC).", "Our DFT code, r²SCAN DFPT Γ-point phonons, permittivity and Born charges with their ground state (80 atoms, 3×3×3 k-mesh, further k-points of its own for the field's response): 8.7 min on 16 vCPUs (AMD EPYC).", "pydefect, finite-size charge corrections, 74 runs: 2 to 4 s each on 4 vCPUs, summing to 2.7 min.", "Its runs, timed or not, include those on the perfect crystal, and the semilocal search for the defect's structures."]}}